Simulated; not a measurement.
{"formula": "LaZrSb3", "space_group": "Pbcm", "property": "orbital make-up of the electronic states", "method": {"name": "r²SCAN+rVV10, with Löwdin's projections of the states", "program": "our DFT code", "known_error": "In our tests on 61 crystals, our DFT code and VASP agreed within 0.05 eV on a centre and 1 point on a share nine times in ten, but another choice of orbitals often changes a share by 10 to 60% of itself, and typically moves a centre by 0.1 eV, or by 0.3 for an early metal's d and 0.7 for a metal's p."}, "notes": ["Our DFT code projects the states on free atoms' orbitals, made orthogonal by Löwdin's method, and our own script averages over energy, so counts and shares are approximate.", "A shell's centre is the mean energy of the middle 80% of its filled states, over all its element's atoms, and its marks are the means around their 10% and 90% points. Its count includes its share of the bonds, so a formally empty shell has one too.", "Energies are from the Fermi level, and states are counted down to −12 eV, or −17 for La 5d, Zr 4d, Sb 5s and Sb 5p. A shell may have gaps between its marks, so its centre is a mean and needn't be a level. Weight in a distant band can pull a mark far out, and the centre too.", "Densities of states are of both spins, and are converged to about 5%, except beside narrow peaks and in dips. Those at the Fermi level are averaged over about 0.1 eV, so beside a steep edge they take in its tail.", "The rest of the states lies in shells that aren't named, such as most elements' outer s, or in no orbital, as between the atoms. Most metals' empty p shells aren't projected on, so their neighbours' counts and shares take in part of that weight.", "The d shell of La is wide enough to take in part of the neighbours' states, so its weight in the filled states and at the Fermi level can be too high.", "The f shell of La is empty in the free atom, so its count is mixed in from other states, and its weight in the filled states and at the Fermi level depends much on the projection.", "These states are calculated without spin–orbit coupling, which would split Sb 5p."], "values": {"filled_shells": {"La 5d": {"electrons_per_atom": 2.2, "centre_eV": null, "lower_mark_eV": null, "upper_mark_eV": -0.6}, "La 4f": {"electrons_per_atom": 0.2, "centre_eV": -1.63, "lower_mark_eV": -4.9, "upper_mark_eV": -0.2}, "Zr 4d": {"electrons_per_atom": 3.1, "centre_eV": -2.03, "lower_mark_eV": null, "upper_mark_eV": -0.4}, "Sb 5s": {"electrons_per_atom": 1.6, "centre_eV": -9.19, "lower_mark_eV": -10.5, "upper_mark_eV": -6.2}, "Sb 5p": {"electrons_per_atom": 3.4, "centre_eV": -2.51, "lower_mark_eV": -4.7, "upper_mark_eV": -1.0}}, "states_at_the_fermi_level_per_eV_per_atom": 0.42, "mean_states_per_eV_per_atom_in_ranges_from_the_fermi_level": {"−1.5 to 0 eV": 0.61, "−0.3 to 0 eV": 0.52, "0 to 0.3 eV": 0.33, "0 to 1.5 eV": 0.53}, "shares_at_the_fermi_level_percent": {"Sb 5p": 41, "Zr 4d": 35, "La 5d": 14, "Sb 5s": 4, "La 4f": 3, "the rest": 4}, "states_at_the_fermi_level_per_eV_per_atom_of_its_element": {"La 5d": 0.28, "La 4f": 0.068, "Zr 4d": 0.74, "Sb 5s": 0.026, "Sb 5p": 0.29}}, "structure": {"cell": {"a": 13.775, "b": 6.364, "c": 6.437}, "sites": [["La", "4d", 0.1817, 0.0107, 0.25], ["Zr", "4c", 0.5866, 0.25, 0], ["Sb", "4c", 0.9975, 0.25, 0], ["Sb", "4d", 0.2689, 0.5089, 0.25], ["Sb", "4d", 0.4196, 0.1241, 0.25]], "relaxed_in": "r²SCAN+rVV10", "starting_structure": "a calculated one from the Alexandria database"}, "ground_state": {"method": "r²SCAN+rVV10", "program": "our DFT code", "energy_above_hull_meV_per_atom": 76, "magnetic_order": "none"}, "notes_on_the_results": {"notes": ["Part of La 5d lies far down, among the s bands, which pull its lower mark down to −8.1 eV, and can pull its centre too, which comes out at −2.53 eV, so neither is given as a value.", "Part of Zr 4d lies far down, among the s bands, which pull its lower mark down to −6.2 eV, so that isn't given as a value.", "Within 1.5 eV of the Fermi level the density of states, per eV and atom and averaged over about 0.1 eV, is highest (1.03) at the lower end of that range. Within 1.5 eV of the Fermi level it is lowest (0.30) at −0.75 eV."]}, "run_times": {"this_property": ["Our DFT code, r²SCAN+rVV10 single point with density of states (20 atoms, 108 k-points, 550-point k-mesh for the density of states): 2.6 min on 16 vCPUs (Intel Xeon)."]}}